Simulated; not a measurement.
{"film": "hydrogenated amorphous silicon carbonitride (SiCN:H) with 39% H", "guest": "La", "charge": "+1", "method": "Plane-wave PAW DFT in our DFT code, at Γ, in fixed periodic cells with one added atom of the guest. Many starts were proposed by a learned potential, and r²SCAN found every structure here, with a cutoff of 330 eV, coarse grids and a held total spin. Energies are single points at those structures, with a free spin and the program's search for lower electronic states, in r²SCAN, r²SCAN+rVV10 and PBEsol at 570 eV, and in HSE06 and DD-PBE0 at 510 eV. (The cutoffs are smooth, and the program's warnings quote their upper ends, 10% higher.) Another method may prefer another site, spin or path than r²SCAN's. DD-PBE0 is PBE0 with 1/ε∞ of exact exchange, here 0.3. A full shell with a wide gap was tested for a magnetic state only in r²SCAN. There is no spin–orbit coupling, and no thermal or zero-point term. A cell's highest filled and lowest empty Kohn–Sham levels are given where they lie at the guest, shifted for its images, which can put them outside the gap.", "cells": "The film is modelled by 5 periodic cells, with no surface, which were chosen from 12 for a low energy and a wide gap. Each was built from chosen groups, with no dangling bond, by Wooten, Winer and Weaire's bond switching on our own rough springs, at a chosen 1.9 g/cm³, so its chemistry is assumed, and a deposited film has more defects. The learned potential PET-MAD-S 1.6 then relaxed each, with or without a brief anneal, and kept whichever of 50 or more local disturbances lowered it, and r²SCAN+rVV10 relaxed it to zero stress. This record uses 4 of them.", "check_against_measurements": "This film and charge haven't been checked. In the method's main check, which it missed, singly charged ions' barriers in SiO₂ and As₂Se₃ were about a quarter too low. Six looser comparisons were from 56% too low to 31% too high, and four disputed or doubtful measurements were missed by factors of 2 to 9.", "known_errors": "Cells' barriers scatter by a median 21% of their mean. A missed chain leaves a barrier too high, and a missed site too low. Searched twice as hard from another seed, 11 barriers under 2.8 eV moved by a mean of 7% (37% at worst). Higher ones are usually too high: 11 moved by a mean of 12% (39% at worst), mostly downwards. The RPA, at r²SCAN's structures, differed from 113 full shells' barriers by a mean of 4%, and VASP's r²SCAN from 14 barriers by 1%. In cells four times as large, 9 barriers at charge +1 moved by a mean of 1.4%, and 3 other saddles weren't found again. Real films have rarer and deeper traps, and other defects, than a few small cells do.", "film_alone": {"atoms_in_a_cell": {"Si": 36, "N": 22, "C": 28, "H": 54}, "density_g_per_cm3": 1.89, "r²SCAN_permittivity_at_Γ_as_a_median_of_three_cells": {"static": 4.92, "optical": 3.31}, "gap_at_Γ_eV": {"r²SCAN": 4.04, "r²SCAN+rVV10": 3.95, "PBEsol": 3.52, "HSE06": 4.76, "DD-PBE0": 5.89}}, "definitions": "A cell's barrier is the highest top on the lowest chain of hops found that takes the guest from its lowest site to a site at least 10 Å away, and counts from the lowest site. The search, in r²SCAN, pulled the guest from the low sites in many directions, ran elastic bands between some of them, converged the saddles that mattered, and relaxed to both sides of each. The other methods were run only at the first site and r²SCAN's one or two highest tops, so they can miss their own highest. It's that atom's own barrier, with no field and no other defect. The charge is the whole cell's, and the barrier has no correction for its images. The film's strain energy is that of its atoms as they stand, with the guest taken away, over the untouched film. Its lasting change compares the last site with the first, each emptied and relaxed. Two of the film's atoms count as bonded up to 0.33 Å over their covalent radii's sum, unless both are Si, Ge, B or P and they share two or more N, O or C neighbours. A bond is listed as broken or made only if their distance also changes by over 0.5 Å, and a metal's contacts with metals, Si or Ge aren't listed.", "this_charge's_mean_energy_over_the_stablest_at_mid-gap_eV": {"r²SCAN": 0.0, "HSE06": 0.0}, "mean_barrier_eV": {"r²SCAN": 3.79, "r²SCAN+rVV10": 3.8, "PBEsol": 3.64, "HSE06": 3.83, "DD-PBE0": 3.88}, "methods_spread_percent_of_r²SCAN's": 6, "methods_agree_on_the_cells'_order": true, "rates": {"about": "log₁₀ of the rate a second of such a move, from each method's mean barrier, with an assumed prefactor of 10¹³ a second, no field, and the film and the charge unchanged. An error of 0.2 eV is 1.5 powers of ten at 400 °C.", "100 °C": {"r²SCAN": -38.2, "r²SCAN+rVV10": -38.3, "PBEsol": -36.2, "HSE06": -38.7, "DD-PBE0": -39.4, "r²SCAN's_slowest_and_fastest_cells": [-46.4, -29.4]}, "400 °C": {"r²SCAN": -15.4, "r²SCAN+rVV10": -15.5, "PBEsol": -14.3, "HSE06": -15.7, "DD-PBE0": -16.0, "r²SCAN's_slowest_and_fastest_cells": [-19.9, -10.5]}}, "by_cell": {"cell 1": {"search": "7 paths that a learned potential proposed, 194 pulls (31 of them drawing together atoms of the film that had lost a bond) and 12 bands met 145 sites and 41 converged saddles, in 16,028 force calls, of which the last 8,245 gained little or nothing.", "barrier_eV": {"r²SCAN": 3.97, "r²SCAN+rVV10": 3.98, "PBEsol": 3.87, "HSE06": 4.0, "DD-PBE0": 4.07}, "r²SCAN": {"lowest_site": {"film's_bonds_changed": {"broken": {"Si–N": 1, "Si–H": 1, "N–H": 1}, "made": {"Si–H": 2}}, "neighbours_Å": "N 2.24, N 2.25, H 2.64, N 2.70, H 2.86, H 2.92", "guest's_Bader_charge_e": 2.02, "cell's_moment_μB": 0, "lowest_empty_level": {"over_the_film's_valence_edge_eV": 2.51, "share_on_the_guest": 0.66}, "film's_strain_energy_eV": 5.73, "atoms_within_3.6_Å_of_the_guest_xyz": "N 0.33 -0.06 -2.21; N 1.56 -1.61 0.18; H 0.15 2.25 1.37; N -1.62 -2.15 -0.17; H 0.72 -1.24 2.48; H -2.20 -0.38 1.88; H -2.43 1.85 -0.11; H -2.21 -2.15 0.66; Si 1.37 -2.36 1.71; H 1.30 2.81 -1.08; Si 1.47 1.05 -2.91; H -1.40 3.00 -0.96; Si 1.97 -2.66 -1.10; C -2.06 2.89 -0.10; Si -0.64 -0.85 -3.43"}, "highest_top": {"distance_from_the_lowest_site_Å": 6.3, "film's_bonds_changed_since_then": {"broken": {"Si–H": 2}, "made": {"Si–N": 1, "Si–H": 1}}, "neighbours_Å": "H 2.04, H 2.37, N 2.49, H 2.65, H 2.70, H 2.78, H 2.88", "guest's_Bader_charge_e": 2.02, "cell's_moment_μB": 0, "lowest_empty_level": {"over_the_film's_valence_edge_eV": 1.19, "share_on_the_guest": 0.94}, "film's_strain_energy_eV": 6.48, "atoms_within_3.6_Å_of_the_guest_xyz": "H -0.95 0.38 1.76; H -0.13 -1.70 1.64; N 0.04 -2.01 -1.48; H -0.95 0.82 -2.33; H 0.80 1.36 -2.19; H 2.69 0.56 0.43; C 0.08 0.70 -2.71; H -2.66 -1.07 0.23; H -0.95 -2.12 -1.73; C 0.56 -2.54 1.46; H 2.10 2.21 0.98; Si 0.54 -1.12 -3.08; Si 0.37 -3.35 -0.28; C 2.96 1.61 0.66; H -0.53 -0.82 3.33"}, "hops": [{"top_eV": 1.65, "neighbours_at_the_top_Å": "N 2.17, N 2.51, H 2.51, H 2.57, N 2.67, H 2.81, H 2.94", "next_site_eV": 0.71, "neighbours_there_Å": "H 2.08, N 2.27, H 2.53, N 2.67, N 2.68, H 2.89", "guest_moves_Å": 0.4, "film's_largest_move_Å": 1.7}, {"top_eV": 2.49, "neighbours_at_the_top_Å": "H 2.08, N 2.22, H 2.54, H 2.65", "next_site_eV": 1.44, "neighbours_there_Å": "H 2.08, N 2.40, H 2.61, N 2.68, H 2.69, H 2.78, H 2.85, N 2.88, N 2.93", "guest_moves_Å": 5.2, "film's_largest_move_Å": 2.9, "lesser_sites_passed": 2}, {"top_eV": 2.43, "neighbours_at_the_top_Å": "H 2.08, N 2.19, H 2.49, H 2.73", "next_site_eV": 0.86, "neighbours_there_Å": "H 2.10, N 2.32, H 2.41, H 2.53, N 2.63, N 3.08", "guest_moves_Å": 5.0, "film's_largest_move_Å": 5.1, "lesser_sites_passed": 3}, {"top_eV": 2.5, "neighbours_at_the_top_Å": "H 2.04, N 2.19, H 2.35, H 2.51, H 2.73", "next_site_eV": 1.48, "neighbours_there_Å": "H 2.08, N 2.41, H 2.62, H 2.67, N 2.67, H 2.82, H 2.85, N 2.87, N 2.93", "guest_moves_Å": 5.0, "film's_largest_move_Å": 5.1, "lesser_sites_passed": 4}, {"top_eV": 3.97, "neighbours_at_the_top_Å": "H 2.04, H 2.37, N 2.49, H 2.65, H 2.70, H 2.78, H 2.88", "next_site_eV": 2.27, "neighbours_there_Å": "H 2.11, N 2.51, H 2.52, N 2.52, H 2.60, N 2.79, H 2.84, N 3.32", "guest_moves_Å": 5.0, "film's_largest_move_Å": 4.2}, {"top_eV": 3.74, "neighbours_at_the_top_Å": "H 2.05, H 2.42, H 2.46, H 2.67, N 2.67, H 2.69, H 2.69, C 2.71, N 2.75", "next_site_eV": 2.44, "neighbours_there_Å": "H 2.10, H 2.35, N 2.42, H 2.48, H 2.53, H 2.59, N 2.68", "guest_moves_Å": 4.1, "film's_largest_move_Å": 3.5, "lesser_sites_passed": 2}], "film's_bonds_changed_at_the_end": {"broken": {"Si–H": 2}, "made": {"Si–N": 1, "Si–H": 1}}, "lasting_change_in_the_film_eV": -2.65}}, "cell 2": {"search": "5 paths that a learned potential proposed, 1097 pulls (231 of them drawing together atoms of the film that had lost a bond) and 15 bands met 374 sites and 90 converged saddles, in 51,881 force calls, of which the last 14,957 gained little or nothing.", "barrier_eV": {"r²SCAN": 4.4, "r²SCAN+rVV10": 4.46, "PBEsol": 4.22, "HSE06": 4.3, "DD-PBE0": 4.31}, "r²SCAN": {"lowest_site": {"film's_bonds_changed": {"broken": {"Si–N": 1, "Si–C": 1, "N–H": 1, "C–H": 1}, "made": {"Si–H": 1, "Si–N": 1, "C–H": 1}}, "neighbours_Å": "N 2.35, H 2.38, N 2.38, H 2.63, N 2.96, N 3.01, C 3.06", "guest's_Bader_charge_e": 2.05, "cell's_moment_μB": 0, "highest_filled_level": {"over_the_film's_valence_edge_eV": -0.45, "share_on_the_guest": 0.04}, "lowest_empty_level": {"over_the_film's_valence_edge_eV": 2.75, "share_on_the_guest": 0.58}, "film's_strain_energy_eV": 5.86, "atoms_within_3.6_Å_of_the_guest_xyz": "N -1.73 -1.44 -0.68; H 1.59 -1.65 0.65; N 1.27 -0.21 -2.00; H -0.29 1.56 2.09; N 0.65 1.36 2.44; N 0.01 -1.39 2.62; N -1.35 0.55 -2.63; C -2.36 0.00 1.96; H 0.49 -2.60 -1.57; H 2.34 2.10 0.30; Si -2.55 -0.51 -1.85; Si 1.09 -2.50 1.81; H -2.66 1.92 0.02; Si 0.20 -0.12 -3.37; H -0.46 3.36 0.43"}, "highest_top": {"distance_from_the_lowest_site_Å": 6.5, "film's_bonds_changed_since_then": {"broken": {"Si–H": 1, "Si–N": 1, "C–H": 3}, "made": {"Si–N": 1, "Si–C": 1, "N–H": 1, "C–H": 2}}, "neighbours_Å": "H 2.08, H 2.21, H 2.35, H 2.44, H 2.51, H 2.74", "guest's_Bader_charge_e": 1.88, "cell's_moment_μB": 0, "lowest_empty_level": {"over_the_film's_valence_edge_eV": 2.0, "share_on_the_guest": 0.76}, "film's_strain_energy_eV": 6.07, "atoms_within_3.6_Å_of_the_guest_xyz": "H 1.72 0.88 0.76; H 0.33 -2.09 -0.62; H 0.30 1.04 2.09; C 0.39 -2.32 0.48; H 1.11 0.04 -2.17; H -1.02 1.95 1.20; C -0.71 1.47 2.14; H -1.63 -0.62 -2.11; H 2.79 -0.62 -0.27; H -3.14 -0.24 0.94; C 2.85 -1.51 -0.92; Si 2.08 -1.09 -2.54"}, "hops": [{"top_eV": 1.83, "neighbours_at_the_top_Å": "N 2.35, N 2.37, H 2.42, H 2.68, H 2.79, N 2.91, N 2.99", "next_site_eV": 0.86, "neighbours_there_Å": "N 2.24, H 2.36, H 2.39, N 2.42, H 2.73, N 2.82, H 2.96", "guest_moves_Å": 0.3, "film's_largest_move_Å": 2.4}, {"top_eV": 3.94, "top_is": "the highest point of a pull or a band, as no saddle converged", "neighbours_at_the_top_Å": "H 2.26, H 2.35, N 2.44, H 2.68, N 2.83, H 2.90, N 3.00, Si 3.05", "next_site_eV": 1.62, "neighbours_there_Å": "H 2.37, C 2.60, N 2.60, C 2.67, H 2.68, H 2.69, C 3.10, N 3.31", "guest_moves_Å": 1.7, "film's_largest_move_Å": 2.3, "lesser_sites_passed": 4}, {"top_eV": 4.4, "neighbours_at_the_top_Å": "H 2.08, H 2.21, H 2.35, H 2.44, H 2.51, H 2.74", "next_site_eV": 2.47, "neighbours_there_Å": "H 2.16, H 2.52, H 2.53, C 2.56, N 2.69, H 2.72, H 2.76, N 2.80, H 2.84", "guest_moves_Å": 5.3, "film's_largest_move_Å": 6.2, "lesser_sites_passed": 7}, {"top_eV": 4.19, "neighbours_at_the_top_Å": "H 2.09, H 2.58, H 2.65, H 2.66, N 2.71, H 2.80, N 2.81, H 2.89, Si 2.94", "next_site_eV": 2.81, "neighbours_there_Å": "H 2.12, H 2.49, H 2.65, H 2.72, H 2.74, N 2.75, N 2.75, H 2.93, Si 3.16", "guest_moves_Å": 0.4, "film's_largest_move_Å": 3.9, "lesser_sites_passed": 1}, {"top_eV": 3.97, "neighbours_at_the_top_Å": "H 2.05, H 2.52, H 2.64, H 2.68, H 2.72, H 2.76, Si 3.02", "next_site_eV": 3.27, "neighbours_there_Å": "H 2.09, H 2.33, H 2.44, H 2.62, H 2.69, H 2.88, N 3.02", "guest_moves_Å": 3.5, "film's_largest_move_Å": 1.8}, {"top_eV": 4.25, "top_is": "the highest point of a pull or a band, as no saddle converged", "neighbours_at_the_top_Å": "H 2.02, H 2.17, H 2.36, H 2.66", "next_site_eV": 3.74, "neighbours_there_Å": "H 2.06, H 2.33, H 2.51, H 2.53, H 2.66, H 2.82", "guest_moves_Å": 5.0, "film's_largest_move_Å": 4.1, "lesser_sites_passed": 7}], "film's_bonds_changed_at_the_end": {"broken": {"Si–H": 2, "Si–N": 1, "C–H": 3}, "made": {"Si–N": 1, "Si–C": 1, "N–H": 1, "C–H": 3}}, "lasting_change_in_the_film_eV": -2.42}}, "cell 3": {"search": "6 paths that a learned potential proposed, 500 pulls (95 of them drawing together atoms of the film that had lost a bond) and 8 bands met 229 sites and 62 converged saddles, in 24,677 force calls, of which the last 7,302 gained little or nothing.", "barrier_eV": {"r²SCAN": 3.14, "r²SCAN+rVV10": 3.14, "PBEsol": 3.11, "HSE06": 3.24, "DD-PBE0": 3.3}, "r²SCAN": {"lowest_site": {"film's_bonds_changed": {"broken": {"N–H": 1}}, "neighbours_Å": "H 2.08, N 2.33, N 2.56, H 2.72, H 2.74, H 2.88, H 2.92, N 3.09", "guest's_Bader_charge_e": 2.02, "cell's_moment_μB": 0, "lowest_empty_level": {"over_the_film's_valence_edge_eV": 2.64, "share_on_the_guest": 0.85}, "film's_strain_energy_eV": 5.54, "atoms_within_3.6_Å_of_the_guest_xyz": "H -1.72 -0.37 -1.09; N -0.57 -0.65 2.16; N 2.10 -1.12 -0.93; H -0.58 -2.58 0.64; H 2.00 1.45 1.19; H 0.33 2.83 -0.43; H -0.57 2.18 -1.86; N 2.15 1.38 -1.75; H 2.41 -0.54 1.93; Si -0.65 -2.35 2.15; Si 2.19 -0.17 -2.40; C -0.23 3.08 -1.33; H -3.27 -0.23 1.06; H -0.65 -2.39 -2.44; C 2.53 2.34 0.82; H 0.07 2.37 2.67"}, "highest_top": {"distance_from_the_lowest_site_Å": 2.5, "film's_bonds_changed_since_then": {"broken": {"C–H": 1}, "made": {"C–H": 1}}, "neighbours_Å": "H 1.98, N 2.53, H 2.59, H 2.71, H 2.78, H 2.84", "guest's_Bader_charge_e": 1.97, "cell's_moment_μB": 0, "lowest_empty_level": {"over_the_film's_valence_edge_eV": 1.33, "share_on_the_guest": 0.92}, "film's_strain_energy_eV": 6.2, "atoms_within_3.6_Å_of_the_guest_xyz": "H 0.63 0.11 1.87; N 1.99 -0.90 -1.26; H 1.29 1.83 1.22; H -0.12 2.57 0.31; H 0.45 -2.65 -0.32; H 1.09 1.18 -2.26; H -2.26 -1.61 0.63; C 0.86 2.74 0.77; H -3.04 -0.76 -0.73; Si 1.63 -2.66 -1.32; H -1.68 -2.29 -1.88; Si 3.37 -0.59 -0.20; Si 2.10 0.13 -2.75; C -3.22 -1.24 0.25; N -2.99 1.60 1.08; N 3.40 1.01 0.26"}, "hops": [{"top_eV": 1.38, "neighbours_at_the_top_Å": "H 2.21, H 2.24, N 2.24, H 2.42, N 3.36", "next_site_eV": 1.19, "neighbours_there_Å": "N 2.23, C 2.50, H 2.52", "guest_moves_Å": 1.3, "film's_largest_move_Å": 4.4, "lesser_sites_passed": 1}, {"top_eV": 1.38, "neighbours_at_the_top_Å": "H 2.21, H 2.23, N 2.24, H 2.42", "next_site_eV": 0.0, "neighbours_there_Å": "H 2.07, N 2.33, N 2.56, H 2.72, H 2.74, H 2.88, H 2.92, N 3.09", "guest_moves_Å": 1.3, "film's_largest_move_Å": 4.5, "lesser_sites_passed": 1}, {"top_eV": 3.14, "neighbours_at_the_top_Å": "H 1.98, N 2.53, H 2.59, H 2.71, H 2.78, H 2.84", "next_site_eV": 2.64, "neighbours_there_Å": "H 2.07, H 2.43, H 2.44, H 2.44, H 2.65, H 2.73, N 2.73, N 2.77", "guest_moves_Å": 4.7, "film's_largest_move_Å": 3.6, "lesser_sites_passed": 2}, {"top_eV": 3.06, "neighbours_at_the_top_Å": "H 2.07, H 2.42, H 2.43, H 2.48, H 2.50, N 2.57, N 3.00", "next_site_eV": 2.05, "neighbours_there_Å": "H 2.02, N 2.32, H 2.50, H 2.57, H 2.62, H 2.63, N 2.65, H 2.90, H 2.91, Si 3.20", "guest_moves_Å": 3.4, "film's_largest_move_Å": 3.1}, {"top_eV": 2.28, "top_is": "the highest point of a pull or a band, as no saddle converged", "neighbours_at_the_top_Å": "H 2.06, N 2.35, N 2.42, H 2.46, H 2.56, H 2.62, H 2.72", "next_site_eV": 1.0, "neighbours_there_Å": "H 2.25, N 2.27, H 2.49, N 2.50, H 2.71, H 2.83, H 2.85, H 2.86, H 2.88", "guest_moves_Å": 0.5, "film's_largest_move_Å": 2.8}, {"top_eV": 2.81, "neighbours_at_the_top_Å": "N 2.29, H 2.44, H 2.52, N 2.58, H 2.71, H 2.71, H 2.91, N 3.13, N 3.29", "next_site_eV": 2.46, "neighbours_there_Å": "N 2.42, N 2.63, N 2.64, H 2.64, N 2.67, H 2.67, H 2.79, H 2.79", "guest_moves_Å": 3.1, "film's_largest_move_Å": 0.8}], "film's_bonds_changed_at_the_end": {"broken": {"C–H": 1}, "made": {"Si–H": 1, "C–H": 1}}, "lasting_change_in_the_film_eV": 1.26}}, "cell 4": {"search": "10 paths that a learned potential proposed, 470 pulls (44 of them drawing together atoms of the film that had lost a bond) and 13 bands met 238 sites and 81 converged saddles, in 27,651 force calls, of which the last 7,521 gained little or nothing.", "barrier_eV": {"r²SCAN": 3.65, "r²SCAN+rVV10": 3.62, "PBEsol": 3.36, "HSE06": 3.8, "DD-PBE0": 3.86}, "r²SCAN": {"lowest_site": {"film's_bonds_changed": {"broken": {"Si–C": 1, "C–H": 1}, "made": {"Si–H": 1}}, "neighbours_Å": "C 2.47, C 2.52, H 2.63, H 2.65, N 2.77", "guest's_Bader_charge_e": 1.93, "cell's_moment_μB": 0, "lowest_empty_level": {"over_the_film's_valence_edge_eV": 1.97, "share_on_the_guest": 0.64}, "film's_strain_energy_eV": 2.89, "atoms_within_3.6_Å_of_the_guest_xyz": "C -1.60 0.91 1.64; C 2.48 0.41 0.27; H 0.44 -0.25 -2.59; H 0.81 0.41 2.50; N -0.46 2.54 -1.01; C 1.15 0.60 -2.51; Si -0.10 1.62 2.54; H -2.11 -2.24 0.10; H -1.46 2.52 -1.19; Si 2.81 0.21 -1.57; H 1.05 -2.99 -0.94; Si 2.40 2.27 0.55; C 0.91 2.94 1.55; Si 0.28 2.28 -2.60; H -2.94 2.01 -0.49"}, "highest_top": {"distance_from_the_lowest_site_Å": 10.4, "film's_bonds_changed_since_then": "none", "neighbours_Å": "H 2.23, N 2.29, H 2.42, N 2.60, H 2.86, N 2.94, N 2.95", "guest's_Bader_charge_e": 2.06, "cell's_moment_μB": 0, "lowest_empty_level": {"over_the_film's_valence_edge_eV": 1.19, "share_on_the_guest": 0.78}, "film's_strain_energy_eV": 5.55, "atoms_within_3.6_Å_of_the_guest_xyz": "H 0.47 1.29 1.76; N -0.39 -1.24 -1.89; H -0.63 -1.97 1.25; N -0.71 1.60 -1.91; H -2.44 0.74 1.29; H -1.34 -1.26 -2.27; N 1.55 2.47 -0.34; N 1.85 0.46 -2.26; H -1.10 2.38 -1.38; Si 1.04 1.98 -1.99; H -1.54 2.58 0.22; H -1.28 0.64 2.68; C -0.74 -2.91 0.67; Si 1.51 2.33 1.44; Si -0.13 -2.92 -1.18; Si 0.81 -0.62 -3.15; C -2.28 0.98 2.36; N 1.55 -3.09 -0.85; H -0.21 -1.28 3.35"}, "hops": [{"top_eV": 2.7, "top_is": "the highest point of a pull or a band, as no saddle converged", "neighbours_at_the_top_Å": "H 2.32, H 2.41, C 2.52, H 2.66, N 2.75, Si 2.77, H 2.92", "next_site_eV": 2.47, "neighbours_there_Å": "H 2.23, H 2.48, C 2.48, H 2.64, H 2.73", "guest_moves_Å": 4.7, "film's_largest_move_Å": 1.7, "lesser_sites_passed": 1}, {"top_eV": 3.45, "neighbours_at_the_top_Å": "C 2.27, N 2.58, N 2.60, H 2.64, H 2.68, H 2.77", "next_site_eV": 2.42, "neighbours_there_Å": "H 2.32, N 2.56, H 2.62, N 2.64, N 2.64, H 2.95", "guest_moves_Å": 3.0, "film's_largest_move_Å": 2.0}, {"top_eV": 2.69, "neighbours_at_the_top_Å": "H 2.45, N 2.45, C 2.48, H 2.62, H 2.77, N 3.32, N 3.37", "next_site_eV": 1.79, "neighbours_there_Å": "N 2.42, N 2.50, H 2.65, N 2.70, H 2.83, H 2.83, H 2.91, N 3.33", "guest_moves_Å": 2.2, "film's_largest_move_Å": 1.7}, {"top_eV": 3.65, "neighbours_at_the_top_Å": "H 2.23, N 2.29, H 2.42, N 2.60, H 2.86, N 2.94, N 2.95", "next_site_eV": 2.64, "neighbours_there_Å": "H 2.29, N 2.35, N 2.47, H 2.53, H 2.62, H 2.93", "guest_moves_Å": 4.6, "film's_largest_move_Å": 1.8}], "film's_bonds_changed_at_the_end": "none", "lasting_change_in_the_film_eV": -0.08}}}, "doubts": ["Some of these results are doubtful; see the notes after them."], "notes_on_the_results": {"doubts": ["In cell 3 the guest leaves the film damaged, so a lower way probably exists, which may be a collective one."]}, "run_times": ["further relaxations at one charge, in r²SCAN at the searches' cutoff, in our DFT code, 4 runs (141 atoms): 1,243 to 1,782 s each on 8 vCPUs (AMD EPYC).", "a stretch of the search for hops, in r²SCAN at the searches' cutoff, in our DFT code, 16 runs (141 atoms): 4 to 7,983 s each on 8 vCPUs (AMD EPYC, Intel Xeon).", "searches for saddles and their ends with a learned potential, and not DFT, 8 runs (141 atoms): 321 to 773 s each on one shared H100.", "saddles from proposed paths, in r²SCAN at the searches' cutoff, in our DFT code, 4 runs (141 atoms): 2,882 to 6,231 s each on 8 vCPUs (AMD EPYC).", "a stretch of the search for hops, in r²SCAN at the searches' cutoff, in our DFT code, 7 runs (141 atoms): 1,573 to 9,352 s each on 16 vCPUs (AMD EPYC, Intel Xeon, Intel Xeon 6975P-C).", "bands that could complete a lower chain, in r²SCAN at the searches' cutoff, in our DFT code, 3 runs (141 atoms): 26 to 104 s each on one H100.", "single points in r²SCAN, with the search for lower states, in our DFT code, 16 runs (140 to 141 atoms): 37 to 1,283 s each on 8 vCPUs (AMD EPYC, AMD EPYC 9755, Intel Xeon, Intel Xeon 6975P-C).", "single points in r²SCAN, then r²SCAN+rVV10, then PBEsol, with the search for lower states, in our DFT code, 10 runs (141 atoms): 115 to 366 s each on 8 vCPUs (AMD EPYC, AMD EPYC 9755, Intel Xeon, Intel Xeon 6975P-C).", "single points in HSE06, then DD-PBE0, with the search for lower states, in our DFT code, 2 runs (141 atoms): 503 to 573 s each on 16 vCPUs (Intel Xeon, Intel Xeon 6975P-C).", "relaxations of the film with the guest taken out, in r²SCAN at the searches' cutoff, in our DFT code, 4 runs (140 atoms): 246 to 1,161 s each on 4 vCPUs (AMD EPYC 9755, Intel Xeon).", "a stretch of the search for hops, in r²SCAN at the searches' cutoff, in our DFT code, 3 runs (141 atoms): 345 to 4,216 s each on one H100.", "single points in HSE06, then DD-PBE0, with the search for lower states, in our DFT code, 8 runs (141 atoms): 27 to 53 s each on one H100."]}